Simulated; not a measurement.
{"formula": "Sr2MgNi4Sn3", "space_group": "P-4m2", "property": "orbital make-up of the electronic states", "method": {"name": "r²SCAN, with Löwdin's projections of the states", "program": "our DFT code", "known_error": "In our tests on 61 crystals, our DFT code and VASP agreed within 0.05 eV on a centre and 1 point on a share nine times in ten, but another choice of orbitals often changes a share by 10 to 60% of itself, and typically moves a centre by 0.1 eV, or by 0.3 for an early metal's d and 0.7 for a metal's p."}, "notes": ["Our DFT code projects the states on free atoms' orbitals, made orthogonal by Löwdin's method, and our own script averages over energy, so counts and shares are approximate.", "A shell's centre is the mean energy of the middle 80% of its filled states, over all its element's atoms, and its marks are the means around their 10% and 90% points. Its count includes its share of the bonds, so a formally empty shell has one too.", "Energies are from the Fermi level, and states are counted down to −12 eV, or −17 for Sn 5s and Sn 5p. A shell may have gaps between its marks, so its centre is a mean and needn't be a level. Weight in a distant band can pull a mark far out, and the centre too.", "Densities of states are of both spins, and are converged to about 5%, except beside narrow peaks and in dips. Those at the Fermi level are averaged over about 0.1 eV, so beside a steep edge they take in its tail.", "The rest of the states lies in shells that aren't named, such as most elements' outer s, or in no orbital, as between the atoms. Most metals' empty p shells aren't projected on, so their neighbours' counts and shares take in part of that weight.", "The empty d shell of Sr is projected on for the shares, and not for the counts.", "The d shell of Sr is wide enough to take in part of the neighbours' states, so its weight at the Fermi level can be too high.", "These states are calculated without spin–orbit coupling, which would split Sn 5p."], "structure": {"cell": {"a": 4.465, "c": 10.327}, "sites": [["Sr", "2g", 0, 0.5, 0.2593], ["Mg", "1a", 0, 0, 0], ["Ni", "1c", 0.5, 0.5, 0.5], ["Ni", "1d", 0, 0, 0.5], ["Ni", "2g", 0, 0.5, 0.8689], ["Sn", "1b", 0.5, 0.5, 0], ["Sn", "2g", 0, 0.5, 0.6199]], "relaxed_in": "r²SCAN", "starting_structure": "a calculated one from the Alexandria database"}, "values": {"filled_shells": {"Ni 3d": {"electrons_per_atom": 9.0, "centre_eV": -1.57, "lower_mark_eV": -2.6, "upper_mark_eV": -0.8}, "Sn 5s": {"electrons_per_atom": 1.6, "centre_eV": -7.66, "lower_mark_eV": -8.8, "upper_mark_eV": -3.8}, "Sn 5p": {"electrons_per_atom": 3.4, "centre_eV": -2.71, "lower_mark_eV": -4.4, "upper_mark_eV": -0.5}}, "states_at_the_fermi_level_per_eV_per_atom": 0.65, "mean_states_per_eV_per_atom_in_ranges_from_the_fermi_level": {"−1.5 to 0 eV": 1.58, "−0.3 to 0 eV": 0.7, "0 to 0.3 eV": 0.62, "0 to 1.5 eV": 0.45}, "shares_at_the_fermi_level_percent": {"Ni 3d": 42, "Sn 5p": 29, "Sr 4d": 16, "Sn 5s": 2, "the rest": 11}, "states_at_the_fermi_level_per_eV_per_atom_of_its_element": {"Sr 4d": 0.51, "Ni 3d": 0.69, "Sn 5s": 0.042, "Sn 5p": 0.64}}, "ground_state": {"method": "r²SCAN", "program": "our DFT code", "energy_above_hull_meV_per_atom": 77, "magnetic_order": "none"}, "notes_on_the_results": {"notes": ["Within 1.5 eV of the Fermi level the density of states, per eV and atom and averaged over about 0.1 eV, is highest (5.32) at −1.35 eV. It stays above half of that from −1.58 to −1.23 eV, which reaches beyond those 1.5 eV. Within 1.5 eV of the Fermi level it is lowest (0.36) at the upper end of that range."]}, "run_times": {"this_property": ["Our DFT code, r²SCAN single point with density of states, 2 runs (10 atoms, 256 k-points, 1,575-point k-mesh for the density of states): 43 to 46 s each on 16 vCPUs (AMD EPYC).", "Of these, the runs added for the analysis of the shells (methods run: r²SCAN) used 12 vCPU-minutes.", "Of these, the runs added for the analysis of the Fermi level (methods run: r²SCAN) used 11 vCPU-minutes.", "A calculation may also rest on runs that weren't added for it."]}}